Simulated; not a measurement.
{"formula": "Cr2GaN", "space_group": "P6_3/mmc", "property": "Bader charges", "method": {"name": "r²SCAN, with Bader's analysis of the density", "program": "our DFT code", "known_error": "In our tests on over 100 crystals, our DFT code's and VASP's mean charges of an element differed by 0.01 e in the median, and by about 0.3 e at most, in perchlorates, where our DFT code's match a calculation with all the electrons."}, "notes": ["A Bader charge is not an oxidation state: in a salt it's usually smaller, and in an alloy it also counts how the atoms share the space.", "Our own script averages the atoms' charges, and gives any maximum of the density on a bond between two like atoms of a non-metal or metalloid to those atoms.", "Electrons between the atoms, as in an electride, count as an atom's unless the density has a maximum there.", "The remaining notes are on the crystal's structure and ground state.", "r²SCAN can give a metal moments that are too large, or that the real one lacks, and can choose the wrong order."], "caution": "The crystal's structure or ground state is in some doubt; see the notes after the results.", "values": {"mean_charges_e": {"Cr": 1.05, "Ga": -0.52, "N": -1.58}, "mean_basin_volumes_Å3": {"Cr": 9.9, "Ga": 16.9, "N": 9.7}}, "structure": {"cell": {"a": 2.881, "c": 12.941}, "sites": [["Cr", "4f", "1/3", "2/3", 0.5898], ["Ga", "2c", "1/3", "2/3", 0.25], ["N", "2a", 0, 0, 0]], "relaxed_in": "r²SCAN", "starting_structure": "a calculated one from the Materials Project"}, "ground_state": {"method": "r²SCAN", "program": "our DFT code", "energy_above_hull_meV_per_atom": 32, "magnetic_order": "antiferromagnetic"}, "notes_on_the_results": {"notes": ["The remaining notes are on the crystal's structure and ground state.", "In its magnetic order, a distortion strains the crystal by up to 3.0% and shifts atoms by up to 0.06 Å, which is averaged out in the structure that is given."]}, "run_times": {"this_property": ["Our DFT code, r²SCAN single point with Bader charges (16 atoms, 468 k-points, spin-polarised): 26 s on 16 vCPUs (AMD EPYC)."]}}